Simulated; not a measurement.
{"formula": "Sr2RhSnO6", "space_group": "P2_1/c", "property": "band gap and magnetic moments under pressure", "method": {"name": "r²SCAN, from cells of slightly less and more volume with the shape and atoms relaxed, at 0 K", "program": "dft", "known_error": "In our tests of r²SCAN on nine mostly stiff crystals without moments, the gap's dE/d ln V was on average 1.0 eV from the measured one and its dE/dP 7 meV per GPa, though a soft crystal's error per GPa can be many times that, and those tests say nothing of a magnet's slopes."}, "notes": ["The slopes leave out spin–orbit coupling, which can change them.", "The remaining notes are on the crystal's structure and ground state.", "The magnetic orders were compared without spin–orbit coupling, which is strong on Rh, and can change which is lowest.", "r²SCAN can choose the wrong magnetic order, or give one to a crystal that really has none."], "caution": "Some of these results are doubtful; see the notes after them.", "values": {"gap_slope_with_pressure_meV_per_GPa": -1.9, "gap_slope_with_log_volume_eV": 0.32, "least_direct_gap_slope_with_log_volume_eV": 0.58, "log_moment_slope_with_log_volume": 0.42, "hydrostatic_bulk_modulus_GPa": 167}, "structure": {"cell": {"a": 5.66, "b": 5.637, "c": 9.79, "beta": 125.53}, "sites": [["Sr", "4e", 0.2453, 0.0278, 0.7499], ["Rh", "2a", 0, 0, 0], ["Sn", "2d", 0.5, 0, 0.5], ["O", "4e", 0.1787, 0.2189, 0.4692], ["O", "4e", 0.2484, 0.7153, 0.4642], ["O", "4e", 0.3097, 0.0087, 0.2461]], "relaxed_in": "r²SCAN", "starting_structure": "a calculated one from the Alexandria database"}, "ground_state": {"method": "r²SCAN", "program": "dft", "energy_above_hull_meV_per_atom": 43, "band_gap_eV": 0.15, "band_gap_with_spin_orbit_eV": 0.14, "magnetic_order": "antiferromagnetic"}, "notes_on_the_results": {"notes": ["With 1% less and more volume (steps of 0.01 in ln V), and the shape and atoms relaxed, in the same magnetic order, the pressure changes by +1.71 and −1.63 GPa, which is a bulk modulus of 167 GPa. Each 1% of volume changes a by 0.30%, b by 0.37% and c by 0.32%, and the angles too.", "The r²SCAN gap changes by −3 meV when squeezed and by +3 meV when stretched, so dE/d ln V is 0.32 eV and dE/dP is −1.9 meV per GPa.", "The least direct gap changes by −6 meV when squeezed and by +6 meV when stretched, so its dE/d ln V is 0.58 eV and its dE/dP is −3.4 meV per GPa.", "The integral of the spin density's size, which is 0.10 μB per atom, changes by −0.42% when squeezed and by +0.42% when stretched, so d ln m/d ln V is 0.42.", "Its elastic constants didn't settle whether the structure is mechanically stable, and these results are for it with its symmetry kept.", "A slope of under 1 eV in the volume is within the method's error, so even its sign is unsure.", "The remaining notes are on the crystal's structure and ground state.", "The ground state's band edges weren't searched for again with spin–orbit coupling, so its gap with that may be too wide.", "Without a U, the gap in r²SCAN of a compound with moments on an open d shell can be several times too narrow."]}, "run_times": {"this_property": ["r²SCAN relaxation in a fixed cell, 9 runs (40 atoms, 80 k-points, spin-polarised): from 27 s (2 steps) to 94 s (6 steps) on 16 vCPUs (AMD EPYC), summing to 10 min.", "r²SCAN single point with band energies, 3 runs (40 atoms, 80 k-points, bands at 110 k-points, spin-polarised): 85 s to 1.8 min each on 16 vCPUs (AMD EPYC), summing to 4.7 min.", "Together these used 3.9 vCPU-hours."]}}